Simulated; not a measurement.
{"formula": "AuSn4", "space_group": "Ccce", "property": "dilute substitutional solute", "of": {"solute": "Si"}, "method": {"name": "r²SCAN supercell, relaxed in a fixed cell and corrected for its strain", "program": "dft", "known_error": "In pure non-magnetic metals, plain r²SCAN missed 22 measured heats of solution by 0.13 eV on average and up to 0.5, 32 changes of volume by 0.6 Å³ and up to 3.8, with transition metals' the worst, and 18 bindings with a vacancy by 0.07 eV and up to 0.2, and all three heats at saturation were 0.3 to 0.7 eV too high; no compound was checked."}, "notes": ["One atom of Si took the place of one of Sn or Au in a supercell of 60 atoms that repeats every 11.9 Å, and the atoms were relaxed in the fixed cell. Each of two unlike sites was calculated.", "The values leave out spin–orbit coupling.", "The remaining notes are on the crystal's structure and ground state.", "r²SCAN puts grey tin, the reference for Sn, about 0.1 eV per atom too far below white tin, the metal (against the real difference in Mehl et al., arXiv:2010.07168). So a metal's formation energy can be about 0.1 eV too high for each Sn atom, as our fit to measured intermetallics also finds, with a wide scatter. That changes its energy above the hull only where elemental Sn is a competing phase."], "structure": {"origin_choice": 2, "cell": {"a": 6.577, "b": 11.853, "c": 6.538}, "sites": [["Au", "4a", 0, 0.25, 0.25], ["Sn", "16i", 0.1647, 0.1194, 0.5852]], "relaxed_in": "r²SCAN", "starting_structure": "a measured one from the Crystallography Open Database"}, "values": {"replaces": "Sn", "heat_of_solution_from_its_element_eV": 0.81, "chemical_potential_of_the_replaced_atom_for_that_heat_from_its_element_eV": 0.0, "heat_of_solution_at_saturation_eV": 0.81, "change_of_volume_Å3_per_solute_atom": -9.4}, "ground_state": {"method": "r²SCAN", "program": "dft", "energy_above_hull_meV_per_atom": 85, "magnetic_order": "none"}, "notes_on_the_results": {"notes": ["Its heat of solution on Sn is 0.81 eV, counted from Si (space group Fd-3m). By these energies the host lies above a mixture of other phases, and so can't grow in equilibrium. The conditions that those would set stand in for its growth, with a chemical potential, counted from the element at 0 K, of 0.00 eV for Sn. The heat would be 1.26 eV on Au. None of the compounds of Si that were calculated would form first in that growth, so the heat at saturation is the same. The higher the heat at saturation, the less dissolves. The host lies 85 meV per atom above its competing phases of other formulas, and is taken as level with them for the chemical potentials, which is a convention: setting them by the host and some of those phases could move a heat by many times that much.", "With the Si on Sn, relaxing moves the nearest atoms: 2 Au by 0.22 Å inwards on average; 6 Sn by between 0.34 Å inwards and 0.04 Å outwards. The Si ends 0.18 Å off the site, and as nearest neighbours has 2 Au at 2.57 to 2.60 Å and 7 Sn at 2.82 to 3.55 Å. By the cell's stress and the host's bulk modulus, each atom of Si would shrink the crystal by 9.4 Å³, or 37% of a mean atom's volume. This state has no moments, and no run started with one on the solute.", "On Au the Si would change the volume by +2.6 Å³, and has 8 Sn at 2.90 to 2.94 Å.", "No site between the atoms was calculated. Each cell was relaxed again after the Si had been pushed 0.3 Å off its place, so that no symmetry could hold it. That gained no more than 0.02 eV. A lower form may still have been missed. Zero-point motion and the entropy of vibrations are left out.", "The remaining notes are on the crystal's structure and ground state.", "The crystal's relaxation began in space group Aea2 with 10 atoms in the primitive cell, and ended within 0.03 Å of the higher symmetry of space group Ccce."]}, "run_times": {"this_property": ["Choice of a supercell: 2 s on 16 vCPUs (Intel Xeon).", "r²SCAN single point, 5 runs: from 13 s (10 atoms, 750 k-points) to 8.1 min (60 atoms, 5×5×5 k-mesh) on 16 vCPUs (AMD EPYC), summing to 12 min.", "r²SCAN relaxation in a fixed cell, 6 runs (60 atoms, 16 k-points): from 69 s (4 steps) to 2.3 min (5 steps) on 16 vCPUs (AMD EPYC), summing to 11 min.", "Together these used 6.0 vCPU-hours.", "Its runs, timed or not, include those on the perfect crystal, but not any shared ones behind its elements' energies and its competing phases."]}}